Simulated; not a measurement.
{"film": "amorphous InGaZnO₄", "defect": "one added F", "series": "Added F atoms in amorphous InGaZnO₄, from site to site", "method": "Plane-wave PAW DFT in our DFT code, at the one k-point (¼, ¼, ¼) and at the film's own fixed lattice. r²SCAN found the structures, with the middle of a smooth cutoff at 330 eV in the searches and then at 540 eV. HSE06, DD-PBE0 and HISS are single points at those structures, at 510 eV. DD-PBE0 has 1/ε∞ = 0.276 of exact exchange, by the film's calculated ε∞, and HISS is a double range-separated hybrid. An even number of electrons was relaxed without spin, and then tested for a lower magnetic state in r²SCAN, but not in the hybrids. \"HSE06, relaxed\" is no single point, but has each structure converged again in HSE06. At each charge DFT relaxed starting structures about the site. Where a first round of those gave a form of the wanted sort, with an even number of electrons, a learned potential proposed more. The lowest form of that sort was taken, which needn't be the lowest in the cell. Where hops were searched, it then settled, step by step, into any lower minimum that it reaches with its charge kept, either over less than 0.2 eV or, if that minimum is no hop away, by a way no higher than its lowest hop. The film wasn't annealed about it. Only the ion F⁻ was searched, between the film's atoms or in the place of an O that it pushes out. The first starts lay within about 3.5 Å of the chosen O, and were followed wherever they relaxed to. A formation energy has the Fermi level at the same method's conduction edge, counts F from ½F₂ at rest, and has Kumagai and Oba's correction for a charge's images. The edges are from a 2×2×2 mesh through Γ. Electrons that spread over more than a quarter of the atoms are the band's, and give no value. Atoms' charges and spins, lengths and harmonic wavenumbers are r²SCAN's, the last with all but the defect's own atoms held. A free energy adds the ideal gases, those atoms' modes and an O₂'s spin states, less the chosen O's three modes for each O of the film that those atoms include or replace, and no other change in the film's vibrations or edges. To see whether the glass itself had relaxed, each of r²SCAN's forms was undone and relaxed, which can miss a gain. A form one hop away wasn't, and may include one. It's the end of a hop that was recorded, and others may end lower. In, Ga and Zn count as bonded to O, F or N within 2.65, 2.35 and 2.5 Å, and to Cl within 0.35 more. Two anions are bonded within 2.1 Å, or 2.3 with Cl. A metal's count of O leaves out an added O₂. Its bond to O is broken or made if it passes that length by 0.15 Å on both sides. Coordinates are in Å from the middle of the defect's anions, or from the O that has most of a lone hole, as are a form's distances to the chosen site and to other forms. The film's change leaves out any atom that is added or taken out, with its bonds.", "film's_making": "The film is modelled by 8 cubic, periodic and stoichiometric cells of 168 atoms, with no surface and no hydrogen of their own. A learned potential cooled each from a melt, at 10 K/ps from 1,900 to 700 K, at no pressure. r²SCAN relaxed the cells to zero pressure, though a cube keeps a shear stress of about 1 GPa, and aged them: it put a vacancy (neutral, and +2) or a proton at each O, or a hydride beside each metal atom, relaxed, undid that and relaxed again, and kept any form that was over 0.04 eV lower with no O–O or metal–metal bond. A wider search can still find lower ones. A sputtered or ALD film isn't made so, and its structure may differ.", "known_errors": "At 30 sites of ten such defects in three compositions, r²SCAN's search was repeated with up to twice the starts and other random shakes. Of their 55 forms, 51 kept their energy within 0.05 eV. The other four differed by 0.3 to 0.5 eV (20 to 35% of r²SCAN's mean gap), two each way, so a search can miss a lower form. In cells four times as large, relaxed again in r²SCAN at the lower cutoff and with no new search, 55 formation energies moved by 0.13 eV, and 39 levels by 0.12 (root mean squares; both about 9% of that gap). Those of charged added O, of two holes and of two trapped electrons moved by up to 0.5. At the same structures, 16 r²SCAN levels differed in VASP by 0.04 eV, and 47 formation energies by 0.08 (root mean squares; 3 and 6% of that gap).", "lab_check": "No energy or level of this defect in an amorphous film was compared with a measurement, so those and their trends with composition are unchecked. In crystals, the enthalpies of making ZnF₂ and GaF₃ from their metals' oxides and F₂, with O₂ given off, were compared with measured ones, at 298 K and with r²SCAN's harmonic modes. HSE06's were 2.5% off (0.05 eV for each F; a root mean square), within our bar of 0.2 eV, r²SCAN's and DD-PBE0's 3%, and HISS's 6%. HSE06's gap of amorphous InGaZnO₄ is 21% under measured ones, and DD-PBE0's and HISS's are 8 to 9% over.", "cell": {"atoms": "In24 Ga24 Zn24 O96", "side_Å": 12.85, "film's_density_g/cm³": 5.84}, "site": "cell 7, site 117, an O that was chosen at random, apart from its cell's others", "cell's_gap_eV": {"r²SCAN": 1.25, "HSE06": 2.35, "DD-PBE0": 3.3, "HISS": 3.25, "HSE06, relaxed": 2.42}, "calculated_static_permittivity_in_the_correction": 13.1, "charges": [{"charge": "−1", "starting_structures": "45", "it_is": "a fluoride ion", "its_anions": [{"atom": "F", "its_metals_(and_how_many_O_each_has)": "Zn at 1.96 Å (3 O), Ga at 2.00 Å (5 O)", "Bader_charge_e": -0.8}], "from_the_chosen_site_Å": 2.28, "film's_change": {"furthest_move": "O by 0.98 Å", "move_over_0.5_Å": "1 O", "bonds_broken": "1 Zn–O", "bonds_made": "1 Zn–O"}, "atoms_within_3.5_Å_xyz": "F 0.00 0.00 0.00; Zn 0.69 -0.22 -1.82; Ga 0.46 -1.35 1.40; Ga 0.93 1.89 1.45; O -0.84 -2.44 0.26; O 1.27 2.26 -0.30; O 1.25 0.25 2.31; O -1.26 -0.82 2.24; O 2.04 -1.97 0.54; In -2.60 -1.38 0.57; O -0.65 0.58 -2.91; O -3.03 0.60 -0.03; O 2.59 -0.04 -1.88; In -2.34 1.31 -1.86; O -0.71 2.53 2.08; O 0.49 -2.05 -2.63", "its_own_atoms'_wavenumbers_cm⁻¹": [410, 292, 215], "formation_energy_eV": {"r²SCAN": -3.31, "HSE06": -3.31, "DD-PBE0": -3.77, "HISS": -4.0, "HSE06, relaxed": -3.34}, "of_which_the_images'_correction_in_r²SCAN_eV": 0.12, "to_add_for_a_free_energy_eV": {"against": "1 bar of F₂", "100 °C": 0.33, "250 °C": 0.46}}], "repeats": [{"method": "r²SCAN in VASP 6.6.1, with its usual PAW potentials (In_d, Ga_d, Zn, O and F), at 600 eV and at the same k-point and structures. Where a filled level lies within 0.5 eV of the conduction edge, the lower of a singlet and a triplet is taken. A charged cell's PBEsol start warns of BRMIX, as it begins from neutral atoms. The gases, the alignment, the gap and the edge are VASP's own, the last two from a run at Γ alone.", "cell's_gap_eV": 1.21, "formation_energy_by_charge_eV": {"−1": -3.32}}], "note_on_the_runs": "A run of rough relaxations has up to four, with the time of all and the steps of the longest.", "run_times": ["rough r²SCAN relaxations of a search, in our DFT code, 13 runs (168 to 169 atoms): 356 to 753 s each on 4 vCPUs (AMD EPYC, Intel Xeon).", "relaxations with a learned potential, and not DFT (169 atoms): 7 s on one shared H100.", "r²SCAN relaxation and single point, in our DFT code (169 atoms): 148 s on 8 vCPUs (AMD EPYC).", "single points in HSE06, DD-PBE0, HISS, with the search for lower states, in our DFT code (169 atoms): 42 s on one H100.", "HSE06 relaxation and single point, in our DFT code (169 atoms): 24 s on one H100.", "r²SCAN force constants by finite differences, in our DFT code, 2 runs (168 to 169 atoms): 159 to 245 s each on 8 vCPUs (AMD EPYC).", "the molecule F₂ in each method, with its modes, in our DFT code (2 atoms): 120 s on 8 vCPUs (AMD EPYC).", "rough r²SCAN relaxations of a search, in our DFT code (168 atoms): 43 s on 8 vCPUs (AMD EPYC).", "r²SCAN relaxation and single point, in our DFT code (168 atoms): 13 s on one H200.", "single points in HSE06, DD-PBE0, HISS, with the search for lower states, in our DFT code (168 atoms): 38 s on one H200.", "HSE06 relaxation and single point, in our DFT code (168 atoms): 26 s on one H200.", "single points in r²SCAN, HSE06, DD-PBE0, HISS, with the search for lower states, in our DFT code (168 atoms): 134 s on one H200.", "single points in HSE06, with the search for lower states, in our DFT code (168 atoms): 43 s on one H200."]}